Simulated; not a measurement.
{"film": "amorphous Al₂SiO₅", "guest": "Al", "charge": "0", "method": "Plane-wave PAW DFT in our DFT code, at Γ, in fixed periodic cells with one added atom of the guest. Many starts were proposed by a learned potential, and r²SCAN found every structure here, with a cutoff of 330 eV, coarse grids and a held total spin. Energies are single points at those structures, with a free spin and the program's search for lower electronic states, in r²SCAN, r²SCAN+rVV10 and PBEsol at 570 eV, and in HSE06 and DD-PBE0 at 510 eV. (The cutoffs are smooth, and the program's warnings quote their upper ends, 10% higher.) Another method may prefer another site, spin or path than r²SCAN's. DD-PBE0 is PBE0 with 1/ε∞ of exact exchange, here 0.39. A full shell with a wide gap was tested for a magnetic state only in r²SCAN. There is no spin–orbit coupling, and no thermal or zero-point term. A cell's highest filled and lowest empty Kohn–Sham levels are given where they lie at the guest, shifted for its images, which can put them outside the gap.", "cells": "The film is modelled by 6 periodic cells, with no surface, which were chosen from 8 for a low energy, a wide gap and few dangling bonds. First the learned potential PET-MAD-S 1.6 quenched them from the melt at a median rate of about 70 K/ps, with springs to keep hot anions from pairing. r²SCAN, in an earlier build of our DFT code, then aged each by keeping whichever of over 100 local disturbances lowered it, and r²SCAN+rVV10 relaxed it to zero stress. This record uses 2 of them.", "check_against_measurements": "This film and charge haven't been checked. In the method's main check, which it missed, singly charged ions' barriers in SiO₂ and As₂Se₃ were about a quarter too low. Six looser comparisons were from 56% too low to 31% too high, and four disputed or doubtful measurements were missed by factors of 2 to 9.", "known_errors": "Cells' barriers scatter by a median 21% of their mean. A missed chain leaves a barrier too high, and a missed site too low. Searched twice as hard from another seed, 11 barriers under 2.8 eV moved by a mean of 7% (37% at worst). Higher ones are usually too high: 11 moved by a mean of 12% (39% at worst), mostly downwards. The RPA, at r²SCAN's structures, differed from 113 full shells' barriers by a mean of 4%, and VASP's r²SCAN from 14 barriers by 1%. In cells four times as large, 9 barriers at charge +1 moved by a mean of 1.4%, and 3 other saddles weren't found again. Real films have rarer and deeper traps, and other defects, than a few small cells do.", "film_alone": {"atoms_in_a_cell": {"Al": 28, "O": 70, "Si": 14}, "density_g_per_cm3": 2.85, "r²SCAN_permittivity_at_Γ_as_a_median_of_three_cells": {"static": 6.53, "optical": 2.55}, "gap_at_Γ_eV": {"r²SCAN": 4.64, "r²SCAN+rVV10": 4.55, "PBEsol": 3.92, "HSE06": 5.75, "DD-PBE0": 7.94}}, "definitions": "A cell's barrier is the highest top on the lowest chain of hops found that takes the guest from its lowest site to a site at least 10 Å away, and counts from the lowest site. The search, in r²SCAN, pulled the guest from the low sites in many directions, ran elastic bands between some of them, converged the saddles that mattered, and relaxed to both sides of each. The other methods were run only at the first site and r²SCAN's one or two highest tops, so they can miss their own highest. It's that atom's own barrier, with no field and no other defect. The charge is the whole cell's, and the barrier has no correction for its images. The film's strain energy is that of its atoms as they stand, with the guest taken away, over the untouched film. Its lasting change compares the last site with the first, each emptied and relaxed. Two of the film's atoms count as bonded up to 0.33 Å over their covalent radii's sum, unless both are Si, Ge, B or P and they share two or more N, O or C neighbours. A bond is listed as broken or made only if their distance also changes by over 0.5 Å, and a metal's contacts with metals, Si or Ge aren't listed.", "this_charge's_mean_energy_over_the_stablest_at_mid-gap_eV": {"r²SCAN": 2.39, "HSE06": 3.4}, "mean_barrier_eV": {"r²SCAN": 3.19, "r²SCAN+rVV10": 3.16, "PBEsol": 3.01, "HSE06": 3.23, "DD-PBE0": 3.4}, "methods_spread_percent_of_r²SCAN's": 12, "methods_agree_on_the_cells'_order": true, "rates": {"about": "log₁₀ of the rate a second of such a move, from each method's mean barrier, with an assumed prefactor of 10¹³ a second, no field, and the film and the charge unchanged. An error of 0.2 eV is 1.5 powers of ten at 400 °C.", "100 °C": {"r²SCAN": -30.1, "r²SCAN+rVV10": -29.7, "PBEsol": -27.7, "HSE06": -30.6, "DD-PBE0": -32.9, "r²SCAN's_slowest_and_fastest_cells": [-31.1, -29.1]}, "400 °C": {"r²SCAN": -10.9, "r²SCAN+rVV10": -10.7, "PBEsol": -9.5, "HSE06": -11.2, "DD-PBE0": -12.5, "r²SCAN's_slowest_and_fastest_cells": [-11.5, -10.3]}}, "by_cell": {"cell 1": {"search": "4 paths that a learned potential proposed, 668 pulls (35 of them drawing together atoms of the film that had lost a bond) and 19 bands met 293 sites and 55 converged saddles, in 25,601 force calls, of which the last 7,459 gained little or nothing.", "barrier_eV": {"r²SCAN": 3.27, "r²SCAN+rVV10": 3.23, "PBEsol": 3.07, "HSE06": 3.32, "DD-PBE0": 3.5}, "r²SCAN": {"lowest_site": {"film's_bonds_changed": {"broken": {"Al–O": 7, "Si–O": 2}, "made": {"Al–O": 6, "Si–O": 1}}, "neighbours_Å": "O 1.76, O 1.78, O 1.79, O 1.83, O 1.91", "guest's_Bader_charge_e": 2.59, "cell's_moment_μB": 1.0, "guest's_Hirshfeld_moment_μB": 0.01, "film's_strain_energy_eV": 12.1, "atoms_within_3.6_Å_of_the_guest_xyz": "O 1.15 -0.38 -1.27; O -1.55 -0.86 -0.21; O -0.34 1.64 -0.64; O 0.91 0.88 1.33; O 0.27 -1.39 1.27; Si 1.44 -0.51 2.07; Al 1.14 2.42 0.16; Al -0.83 -2.61 0.58; Si 0.88 0.16 -2.73; Si -3.05 -0.25 -0.24; O -0.71 0.40 -3.01; Al -1.59 1.92 -1.87; O 2.92 1.79 -0.02; O 0.01 -3.37 -0.72; O -3.03 0.82 -1.45"}, "highest_top": {"distance_from_the_lowest_site_Å": 4.3, "film's_bonds_changed_since_then": {"broken": {"Al–O": 6, "Si–O": 2}, "made": {"Al–O": 6, "Si–O": 2}}, "neighbours_Å": "O 1.83, O 1.88, Al 2.81", "guest's_Bader_charge_e": 1.12, "cell's_moment_μB": 1.0, "guest's_Hirshfeld_moment_μB": 0.02, "highest_filled_level": {"over_the_film's_valence_edge_eV": 3.03, "share_on_the_guest": 0.07}, "film's_strain_energy_eV": 5.21, "atoms_within_3.6_Å_of_the_guest_xyz": "O 0.20 -1.75 -0.48; O -1.71 0.31 0.73; Al -0.63 -1.46 -2.11; O -2.09 -0.83 -1.44; O 0.48 -0.24 -2.64; Al 0.80 1.49 -2.25; Al -1.46 0.38 2.46; O -0.03 1.48 2.72; Si -3.13 0.76 -0.23; O -0.43 -0.98 3.09; Al -0.59 -3.30 -0.07; O 1.69 2.69 -1.16; O -0.54 2.55 -2.21; O 2.37 -0.39 2.48; O 2.34 2.10 1.49"}, "hops": [{"top_eV": 2.83, "neighbours_at_the_top_Å": "O 1.74, O 1.75, O 1.92, O 1.94, O 1.95", "next_site_eV": 0.33, "neighbours_there_Å": "O 1.76, O 1.77, O 1.79, O 1.95, O 2.03", "guest_moves_Å": 0.5, "film's_largest_move_Å": 2.2, "lesser_sites_passed": 5}, {"top_eV": 1.58, "neighbours_at_the_top_Å": "O 1.69, O 1.72, O 1.76, O 1.90", "next_site_eV": 0.38, "neighbours_there_Å": "O 1.69, O 1.75, O 1.75, O 1.77", "guest_moves_Å": 1.6, "film's_largest_move_Å": 1.1}, {"top_eV": 1.7, "neighbours_at_the_top_Å": "O 1.76, O 1.77, O 1.78, O 2.31", "next_site_eV": 0.29, "neighbours_there_Å": "O 1.80, O 1.83, O 1.85, O 1.94", "guest_moves_Å": 1.2, "film's_largest_move_Å": 1.5, "lesser_sites_passed": 1}, {"top_eV": 3.27, "neighbours_at_the_top_Å": "O 1.83, O 1.88, Al 2.81", "next_site_eV": 1.85, "neighbours_there_Å": "O 1.80, Al 2.88", "guest_moves_Å": 3.3, "film's_largest_move_Å": 1.4, "lesser_sites_passed": 2}, {"top_eV": 3.05, "neighbours_at_the_top_Å": "O 1.84, O 1.86, Al 2.52", "next_site_eV": 1.31, "neighbours_there_Å": "O 1.81, O 1.93, O 2.03, Al 2.54", "guest_moves_Å": 1.9, "film's_largest_move_Å": 1.6, "lesser_sites_passed": 1}, {"top_eV": 3.14, "top_is": "the highest point of a pull or a band, as no saddle converged", "neighbours_at_the_top_Å": "O 1.78, Al 2.57", "next_site_eV": 1.29, "neighbours_there_Å": "O 1.83, O 1.86, Al 2.54", "guest_moves_Å": 4.1, "film's_largest_move_Å": 2.1, "lesser_sites_passed": 6}], "film's_bonds_changed_at_the_end": {"broken": {"Al–O": 8, "Si–O": 1}, "made": {"Al–O": 6, "Si–O": 2}}, "lasting_change_in_the_film_eV": -1.65}}, "cell 2": {"search": "23 paths that a learned potential proposed, 2262 pulls (159 of them drawing together atoms of the film that had lost a bond) and 42 bands met 771 sites and 202 converged saddles, in 80,303 force calls, of which the last 6,484 gained little or nothing. It had gone on from a lower site that was found after it first ended.", "barrier_eV": {"r²SCAN": 3.11, "r²SCAN+rVV10": 3.09, "PBEsol": 2.95, "HSE06": 3.13, "DD-PBE0": 3.29}, "r²SCAN": {"lowest_site": {"film's_bonds_changed": {"broken": {"Al–O": 7, "Si–O": 1}, "made": {"Al–O": 8}}, "neighbours_Å": "O 1.73, O 1.90, O 1.91, O 2.43", "guest's_Bader_charge_e": 1.94, "cell's_moment_μB": 1.0, "guest's_Hirshfeld_moment_μB": 0.45, "highest_filled_level": {"over_the_film's_valence_edge_eV": 3.14, "share_on_the_guest": 0.46}, "film's_strain_energy_eV": 8.42, "atoms_within_3.6_Å_of_the_guest_xyz": "O -1.00 -0.36 -1.36; O -0.87 -0.40 1.64; O 0.95 -1.61 0.41; O -0.08 2.30 -0.79; Al -0.25 -2.15 1.92; Al 1.67 2.45 -0.81; O 0.20 1.64 2.64; Si -1.08 0.66 2.91; Al 2.51 -1.21 1.57; O 2.49 1.21 -1.78; Si -2.14 -0.59 -2.44; O 3.48 -0.21 0.36; O -3.04 -1.74 0.50; Al 1.83 -3.04 -0.33; O 1.30 -1.86 2.77"}, "highest_top": {"distance_from_the_lowest_site_Å": 6.6, "film's_bonds_changed_since_then": {"broken": {"Al–O": 6}, "made": {"Al–O": 5}}, "neighbours_Å": "O 1.78, O 1.85", "guest's_Bader_charge_e": 1.79, "cell's_moment_μB": 1.0, "guest's_Hirshfeld_moment_μB": 0.63, "lowest_empty_level": {"over_the_film's_valence_edge_eV": 3.04, "share_on_the_guest": 0.53}, "film's_strain_energy_eV": 8.89, "atoms_within_3.6_Å_of_the_guest_xyz": "O 1.75 0.32 0.00; O -0.04 0.65 -1.74; O 0.08 -2.32 -1.09; Al 1.79 0.44 -1.84; O -0.70 2.73 -0.48; Si -0.95 2.06 -1.88; O -2.40 -0.96 -1.58; Al 2.66 -0.36 1.41; O -2.60 -0.62 1.53; O 1.12 2.15 1.96; Si -3.13 -1.05 0.01; O 2.23 -1.18 -2.16; Al -1.62 -2.62 -1.51; Si 1.17 -2.35 -2.28; O -2.33 -2.61 0.13; O 2.67 -2.03 1.12; O 2.00 -0.01 2.97"}, "hops": [{"top_eV": 0.86, "neighbours_at_the_top_Å": "O 1.70, O 1.88, O 1.89, O 2.24", "next_site_eV": 0.63, "neighbours_there_Å": "O 1.74, O 1.90, O 1.95", "guest_moves_Å": 1.3, "film's_largest_move_Å": 0.3, "lesser_sites_passed": 1}, {"top_eV": 2.11, "neighbours_at_the_top_Å": "O 1.80, O 1.83, O 2.04", "next_site_eV": 1.14, "neighbours_there_Å": "O 1.78, O 1.83, O 1.87", "guest_moves_Å": 1.0, "film's_largest_move_Å": 3.1, "lesser_sites_passed": 3}, {"top_eV": 2.93, "neighbours_at_the_top_Å": "O 1.81, O 1.83, O 2.03", "next_site_eV": 1.5, "neighbours_there_Å": "O 1.81, O 1.86, O 1.91", "guest_moves_Å": 4.2, "film's_largest_move_Å": 0.7, "lesser_sites_passed": 1}, {"top_eV": 3.06, "neighbours_at_the_top_Å": "O 1.80, O 1.86, O 2.45", "next_site_eV": 2.83, "neighbours_there_Å": "O 1.82, O 1.90, O 1.92", "guest_moves_Å": 2.1, "film's_largest_move_Å": 1.1, "lesser_sites_passed": 1}, {"top_eV": 3.11, "neighbours_at_the_top_Å": "O 1.78, O 1.85", "next_site_eV": 0.4, "neighbours_there_Å": "O 1.76, O 1.81, O 1.84", "guest_moves_Å": 3.0, "film's_largest_move_Å": 1.1, "lesser_sites_passed": 3}, {"top_eV": 1.5, "neighbours_at_the_top_Å": "O 1.72, O 1.78, O 1.86, O 2.05, O 2.33", "next_site_eV": 0.9, "neighbours_there_Å": "O 1.73, O 1.79, O 1.83, O 1.89", "guest_moves_Å": 2.1, "film's_largest_move_Å": 0.7, "lesser_sites_passed": 1}], "film's_bonds_changed_at_the_end": {"broken": {"Al–O": 6}, "made": {"Al–O": 4}}, "lasting_change_in_the_film_eV": -1.72}}}, "notes_on_the_results": {"doubts": ["At the lowest site in cell 1, in r²SCAN, r²SCAN+rVV10, PBEsol, HSE06 and DD-PBE0, an electron lies in the film, away from the guest."]}, "run_times": ["further relaxations at one charge, in r²SCAN at the searches' cutoff, in our DFT code, 2 runs (113 atoms): 98 to 125 s each on one H200.", "a stretch of the search for hops, in r²SCAN at the searches' cutoff, in our DFT code, 6 runs (113 atoms): 690 to 2,111 s each on one H200.", "searches for saddles and their ends with a learned potential, and not DFT, 6 runs (113 atoms): 349 to 623 s each on one shared H100.", "saddles from proposed paths, in r²SCAN at the searches' cutoff, in our DFT code, 2 runs (113 atoms): 137 to 312 s each on one H200.", "bands that could complete a lower chain, in r²SCAN at the searches' cutoff, in our DFT code, 4 runs (113 atoms): 59 to 92 s each on one H100.", "a stretch of the search for hops, in r²SCAN at the searches' cutoff, in our DFT code, 7 runs (113 atoms): 354 to 4,226 s each on one H100.", "single points in r²SCAN, with the search for lower states, in our DFT code, 9 runs (112 to 113 atoms): 105 to 751 s each on 8 vCPUs (AMD EPYC 9755).", "single points in r²SCAN, then r²SCAN+rVV10, then PBEsol, with the search for lower states, in our DFT code, 6 runs (113 atoms): 172 to 291 s each on 8 vCPUs (AMD EPYC, AMD EPYC 9755).", "single points in HSE06, then DD-PBE0, with the search for lower states, in our DFT code, 4 runs (113 atoms): 19 to 33 s each on one H100.", "single points in HSE06, then DD-PBE0, with the search for lower states, in our DFT code, 2 runs (113 atoms): 21 to 33 s each on one H200.", "relaxations of the film with the guest taken out, in r²SCAN at the searches' cutoff, in our DFT code, 3 runs (112 atoms): 377 to 400 s each on 4 vCPUs (AMD EPYC 9755).", "saddles from proposed paths, in r²SCAN at the searches' cutoff, in our DFT code (113 atoms): 234 s on one H100."]}